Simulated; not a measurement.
{"formula": "Sc6Bi3Sb2Te", "space_group": "C2/m", "property": "relaxed structure and formation energy", "method": {"name": "r²SCAN+rVV10", "program": "our DFT code"}, "notes": ["A learned potential took the relaxation's first steps, and DFT finished it. No distortion of lower symmetry was looked for, except any that an order of spins or orbitals brings, so the crystal may be unstable against one.", "The values with spin–orbit coupling rest on a further run, with no atom moved. All the others leave it out. In our tests on six compounds, our DFT code and VASP differed by 0.01 eV per atom on average in the coupling's effect on the formation energy.", "The hull is built from a list of measured and predicted phases of these elements, in the same method. Most of those were relaxed by a learned potential and then loosely by DFT, which in a few left the potential's cell as it was.", "In our tests the cohesive energies of 22 transition metals missed by 0.4 eV per atom on average, and a compound carries its elements' errors in proportion.", "Without spin–orbit coupling, which lowers free atoms of Tl, Pb, Bi and Po, the cohesive energy is too high.", "The states at the Fermi level are averaged over about 0.1 eV.", "A label such as Sc1 counts that element's sites, in the structure's order.", "The formation energy is relative to hcp Sc (ferromagnetic in r²SCAN+rVV10, unlike the real metal; the moments lower that metal by about 40 meV per Sc atom), rhombohedral Bi, rhombohedral Sb and trigonal Te.", "Our list of phases has no other structure of this formula, so none was compared."], "structure": {"cell": {"a": 18.255, "b": 4.186, "c": 8.372, "beta": 103.25}, "sites": [["Sc", "4i", 0.1684, 0, 0.5891], ["Sc", "4i", 0.1687, 0, 0.0796], ["Sc", "4i", 0.4977, 0, 0.2461], ["Bi", "2a", 0, 0, 0], ["Bi", "4i", 0.3349, 0, 0.6668], ["Sb", "4i", 0.3335, 0, 0.1674], ["Te", "2c", 0, 0, 0.5]], "relaxed_in": "r²SCAN+rVV10", "before_relaxation": {"source": "a calculated one from the Alexandria database", "space_group": "C2/m", "cell": {"a": 18.351, "b": 4.214, "c": 8.438, "beta": 103.28}, "sites": [["Sc", "4i", 0.1678, 0, 0.5896], ["Sc", "4i", 0.1687, 0, 0.0786], ["Sc", "4i", 0.4975, 0, 0.2475], ["Bi", "2a", 0, 0, 0], ["Bi", "4i", 0.3347, 0, 0.6668], ["Sb", "4i", 0.3333, 0, 0.1672], ["Te", "2c", 0, 0, 0.5]]}}, "values": {"formation_energy_eV_per_atom": -1.04, "energy_above_hull_meV_per_atom": 12, "cohesive_energy_eV_per_atom": 4.46, "band_gap_eV": 0.0, "states_at_fermi_level_per_eV_per_atom": 0.25, "unenhanced_sommerfeld_coefficient_mJ_per_K2_per_mol_of_atoms": 0.59, "density_g_per_cm3": 6.76, "volume_Å3_per_atom": 25.94, "magnetic_order": "none", "formation_energy_with_spin_orbit_eV_per_atom": -1.029, "band_gap_with_spin_orbit_eV": 0.0, "states_at_fermi_level_with_spin_orbit_per_eV_per_atom": 0.27, "dimensions_of_bonding": 3, "is_polar": false, "nearest_neighbours_Å": {"Sc–Sb": 2.92, "Sc–Bi": 2.94, "Sc–Te": 2.98}, "neighbours": {"Sc1": "2 Sb at 2.93 Å, 3 Bi (1 at 2.96 and 2 at 2.99 Å) and 1 Te at 2.99 Å", "Sc2": "3 Sb (1 at 2.93 and 2 at 2.94 Å) and 3 Bi (2 at 2.99 and 1 at 3.00 Å)", "Sc3": "1 Sb at 2.92 Å, 3 Bi (2 at 2.94 and 1 at 2.97 Å) and 2 Te at 2.98 Å", "Bi1 and Bi2": "6 Sc at 2.94 to 3.00 Å [octahedron]", "Sb": "6 Sc (1 at 2.92, 3 at 2.93 and 2 at 2.94 Å) [octahedron]", "Te": "6 Sc (4 at 2.98 and 2 at 2.99 Å) [TeSc₆ octahedron]"}, "lowest_mixture_of_other_formulas": [{"formula": "Sc3Sb2Te", "space_group": "P6_3/mmc", "share_of_atoms": 0.5, "formation_energy_eV_per_atom": -1.24, "structure_is_by_analogy": true}, {"formula": "ScBi", "space_group": "P6_3/mmc", "share_of_atoms": 0.5, "formation_energy_eV_per_atom": -0.864, "structure_is_from": "our own calculations"}], "energy_above_that_mixture_meV_per_atom": 12}, "notes_on_the_results": {"notes": ["No lower state came from starting with parallel spins."], "on_the_method": {"known_error": "On compounds with a large volume per atom in our tests, it missed measured formation enthalpies by 0.06 eV per atom and volumes by 1.7% on average. Its competing phases and elements may have used any of our builds. Put on one zero, their energies agreed within 0.13 meV per atom in nine of ten, but about one magnetic run in fifty ended in another state."}}, "run_times": {"relaxation_and_ground_state": ["The learned potential PET-MAD, first guess at the structure, which DFT may not use (12 atoms): 22 s on 4 vCPUs (Intel Xeon).", "Our DFT code, r²SCAN+rVV10 single point (12 atoms, 36 k-points, spin-polarised): 23 s on 4 vCPUs (AMD EPYC).", "Our DFT code, r²SCAN+rVV10 single point, 4 runs (12 atoms): from 6 s (120 k-points, light settings) to 14 s (288 k-points) on 16 vCPUs (AMD EPYC), summing to 40 s.", "Our DFT code, r²SCAN+rVV10 relaxation (12 atoms, 135 k-points, 5 steps): 12 s on 16 vCPUs (AMD EPYC).", "Our DFT code, r²SCAN+rVV10 single point with band energies (12 atoms, 160 k-points, bands at 225 k-points): 26 s on 16 vCPUs (AMD EPYC).", "Our DFT code, r²SCAN+rVV10 single point with density of states (12 atoms, 80 k-points, 640-point k-mesh for the density of states): 20 s on 16 vCPUs (AMD EPYC).", "Our DFT code, r²SCAN+rVV10+SOC single point with density of states (12 atoms, 80 k-points, 640-point k-mesh for the density of states): 62 s on 16 vCPUs (AMD EPYC).", "Together these used 46 vCPU-minutes."]}}